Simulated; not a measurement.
{"formula": "Zn2Ge2AsP3", "space_group": "C2", "property": "second-order optical susceptibility", "method": {"name": "r²SCAN perturbation theory to third order, for the electrons at low frequency with the ions held", "program": "The DFT code, with our own scripts for the figures over directions", "known_error": "In our tests on CdTe, ZnGeP₂, GaAs and ZnO, whose gaps in r²SCAN are under 1.5 eV, the largest entries were 1.2, 1.2, 1.35 and 3.2 times those measured with infrared light (ZnO's by Zu et al., arXiv:2304.14532), and a smaller entry was far rougher."}, "notes": ["The response has local fields but no excitons, and keeps r²SCAN's own gap, which is about 1.4 eV on its k-mesh, though a mesh can miss the band edges.", "d is half of χ⁽²⁾, in Voigt's notation with x along a, y along b and z normal to both. Symmetry, and Kleinman's at low frequency, gives the entries that aren't listed, and all change sign in the inverted crystal.", "A powder's d is Kurtz and Perry's root mean square over orientations, which ignores phase matching. The largest d is a size, without its sign.", "A direction in square brackets is a lattice vector's.", "The remaining notes are on the crystal's structure and ground state.", "The gap in r²SCAN is typically 20 to 30% too narrow, by our tests."], "structure": {"cell": {"a": 12.142, "b": 5.493, "c": 5.511, "beta": 116.76}, "sites": [["Zn", "4c", 0.1291, 0, 0.8699], ["Ge", "4c", 0.1263, 0.5134, 0.381], ["As", "2a", 0, 0.2564, 0], ["P", "2b", 0, 0.7553, 0.5], ["P", "4c", 0.2501, 0.2594, 0.7441]], "relaxed_in": "r²SCAN", "starting_structure": "a calculated one from the Open Quantum Materials Database"}, "values": {"powder_d_pm_per_V": 86.4, "largest_d_with_pump_and_harmonic_polarised_alike_pm_per_V": 123, "light_polarised_for_that_d": "along [1 2 −1]", "d_pm_per_V": {"d16": 83.3, "d23": -75.0, "d14": -64.5, "d22": 2.61}, "refractive_indices_for_light_polarised": {"at θ = 12° from z and φ = 180° from x": 3.32, "along b": 3.325, "at θ = 78° from z and φ = 0° from x": 3.373}, "miller_ratio_pm_per_V": 0.083}, "ground_state": {"method": "r²SCAN", "program": "dft", "energy_above_hull_meV_per_atom": 4, "magnetic_order": "none"}, "notes_on_the_results": {"notes": ["Miller's ratio is the powder's d over the cube of the mean linear susceptibility. The run bounds its own numerical error at 0.06 pm/V in an entry of d."]}, "run_times": {"this_property": ["r²SCAN DFPT Raman tensors and χ⁽²⁾ with their ground state (8 atoms, 100 k-points, 12×12×12 k-mesh for the density and further k-points of its own for the field's response): 14 min on 16 vCPUs (AMD EPYC)."]}}